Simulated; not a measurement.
{"formula": "Zn2VWO6", "space_group": "P2_1/c", "property": "Bader charges", "method": {"name": "r²SCAN+U (U = 1 eV on V and 3 eV on W), with Bader's analysis of the density", "program": "our DFT code", "known_error": "In our tests on over 100 crystals, our DFT code's and VASP's mean charges of an element differed by 0.01 e in the median, and by about 0.3 e at most, in perchlorates, where our DFT code's match a calculation with all the electrons."}, "notes": ["A Bader charge is not an oxidation state: in a salt it's usually smaller, and in an alloy it also counts how the atoms share the space.", "Our own script averages the atoms' charges, and gives any maximum of the density on a bond between two like atoms of a non-metal or metalloid to those atoms.", "The values leave out spin–orbit coupling.", "The remaining notes are on the crystal's structure and ground state.", "The gap in r²SCAN+U may be too narrow, but a U on Mo or W can also open a gap in a crystal that is really a metal.", "The magnetic orders were compared without spin–orbit coupling, which is strong on W, and can change which is lowest.", "r²SCAN+U can choose the wrong magnetic order, or give one to a crystal that really has none."], "caution": "The crystal's structure or ground state is in some doubt; see the notes after the results.", "values": {"mean_charges_e": {"Zn": 1.36, "V": 1.97, "W": 2.88, "O": -1.26}, "mean_basin_volumes_Å3": {"Zn": 9.2, "V": 8.0, "W": 9.5, "O": 11.2}}, "structure": {"cell": {"a": 5.198, "b": 5.182, "c": 9.258, "beta": 124.14}, "sites": [["Zn", "4e", 0.2594, 0.0274, 0.7469], ["V", "2a", 0, 0, 0], ["W", "2d", 0.5, 0, 0.5], ["O", "4e", 0.1049, 0.1783, 0.4342], ["O", "4e", 0.2738, 0.6853, 0.4353], ["O", "4e", 0.3669, 0.0848, 0.252]], "relaxed_in": "r²SCAN+U (U = 1 eV on V and 3 eV on W)", "starting_structure": "a calculated one from the Alexandria database"}, "ground_state": {"method": "r²SCAN+U", "program": "our DFT code", "energy_above_hull_meV_per_atom": 90, "magnetic_order": "antiferromagnetic"}, "notes_on_the_results": {"notes": ["The remaining notes are on the crystal's structure and ground state.", "The lowest calculated mixture of competing phases rests on the fitted energy of W, with which that metal's compounds are usually off by 0.1 eV for each of its atoms, and seldom by over 0.3. Alloys and other metal-rich compounds of W are left out in r²SCAN+U, and one of them might lower the mixture."]}, "run_times": {"this_property": ["Our DFT code, r²SCAN+U single point with Bader charges (20 atoms, 200 k-points, spin-polarised): 88 s on 16 vCPUs (AMD EPYC)."]}}